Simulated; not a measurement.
{"reaction": "GeCl3(OMe) → GeCl2(OMe) + Cl", "what": "Loss of Cl from trichloro(methoxy)germane as a radical, in the gas", "ligands": {"OMe": "methoxo"}, "about": "Each species is calculated as one uncharged molecule in vacuum, in its lowest form found, whatever its form in a real solid, liquid or vapour. Molecules are chosen to fill series, and some have never been made.", "series": ["Loss of Cl from MCl3(OMe) as a radical, in the gas", "Loss of X from Ge(OMe)X3 as a radical, in the gas", "Loss of Cl from GeCl3Z as a radical, in the gas"], "method": {"program": "The DFT code, in Gaussian basis sets, with all electrons and scalar relativity (X2C).", "structures": "Shapes, conformers and spins were searched with the learned potential OrbMol-v2. The lowest few of each spin were then relaxed in PBE0-D3(BJ), which also gave the harmonic vibrations. That used x2c-TZVPPall on C and H, and the energies' basis on other atoms.", "energies": "Single points on those structures, each with a search for lower electronic states, in x2c-TZVPPall (quadruple zeta from K on) with added diffuse functions, and with no counterpoise correction. Open shells are unrestricted, and so is a singlet where that lowers it. Each species has the spin that is lowest in ωB97M-V, which is the main method. ωB97M(2) is a double hybrid.", "CCSD(T)": "On restricted Hartree–Fock orbitals, in x2c-TZVPPall, plus MP2's change on going to x2c-QZVPPall with added diffuse functions. Hf to Hg instead have cc-pwCVTZ-PP and cc-pwCVQZ-PP, with core potentials. The valence is correlated, with any shells just under it, and the rest is frozen. It isn't extrapolated to a complete basis.", "thermal_terms": "An ideal gas at 1 bar, of rigid rotors with PBE0-D3(BJ)'s unscaled harmonic vibrations. The entropy of modes under about 100 cm⁻¹ is damped by Grimme's formula. Only one conformer counts, so entropies and free energies of floppy molecules are rough. All the methods share these terms, and the spin–orbit shift.", "charges_and_bond_orders": "Intrinsic charges and spin populations come from the DFT code's own form of intrinsic atomic orbitals, and bond orders are Wiberg–Mayer indices in similar orbitals.", "spin_orbit_coupling": "Only degenerate radicals' first-order lowering is counted, from their PBE0 orbitals, or for a free atom from the DFT code's built-in PBE atom."}, "check_against_measurements": "On 36 measured main-group bond enthalpies (nearly all to H, halogens or alkyls, and none of them to Ga or In), ωB97M-V is off by a mean of 10 kJ/mol (3.1%), and passes the marks that were set beforehand. Its changes between like molecules are 18% off, and 40 of the 40 clear ones have the right sign. The other methods' mean errors are PBE0-D3(BJ) 4.7% on 39, r²SCAN-D4 5.4% on 39, ωB97M(2) 3.3%, CCSD(T) 3.3% on 38. Cases that the two ωB97M functionals were probably fitted to don't count for those.", "check_of_the_search": "Of 139 random reactions that were searched again, with 2.5 times the effort and other random starts, 0 of 263 species and 2 of 32 saddles came out over 4 kJ/mol lower. The largest fall in a barrier was 41 kJ/mol (13%). The reaction enthalpies moved by a mean of 0.1 kJ/mol (0.04%). That leaves out 1 whose repeat hadn't ended.", "products_less_reactants": {"enthalpy_at_298_K_kJ_per_mol": {"ωB97M-V": 377.8, "PBE0-D3(BJ)": 372.3, "r²SCAN-D4": 368.5, "ωB97M(2)": 384.4, "CCSD(T)": 382.5}, "agreement": "The 5 values agree on its sign. They span 16 kJ/mol, or 4% of ωB97M-V's.", "its_parts_kJ_per_mol": {"ωB97M-V electronic energy": 384.7, "spin–orbit shift": -3.7, "PBE0-D3(BJ) zero-point energy": -6.0, "heating to 298 K": 2.7}, "PBE0-D3(BJ)_entropy_at_298_K_J_per_mol_K": 148, "ωB97M-V_Gibbs_energy_at_1_bar_kJ_per_mol": {"298 K": 334, "500 K": 303, "700 K": 273}, "D3(BJ)_dispersion's_part_of_PBE0's_value_kJ_per_mol": 7.5}, "the_broken_bond_in_PBE0-D3(BJ)": {"ligand": "Cl", "distances_Å": {"Ge–Cl": 2.124}, "bond_order": 0.87, "relaxed_force_constant_N_per_m": 262, "ligand's_intrinsic_charge_e": -0.29, "ligand's_Bader_charge_e": -0.52, "electronic_energy_to_part_the_unrelaxed_fragments_kJ_per_mol": 384, "their_relaxation_afterwards_kJ_per_mol": {"the rest": -6, "the ligand": 0}}, "ceilings_on_the_rate": {"method": "A rough ceiling, as no path was searched: the equilibrium constant, times the rate at which the two products would rejoin if every collision of hard spheres 5 Å across did so, and at most kT/h. A barrier to rejoining, a change of spin or the need to line up makes the real rate lower, perhaps by powers of ten. It's the forward rate alone, in the high-pressure limit, so a small molecule at a reactor's pressure can be far slower, and a surface far faster. The rates aren't checked against measurements, and an error of 10 kJ/mol changes one 8-fold at 300 °C. The methods share their entropies, whose error can be tenfold too, and isn't in the spread.", "200 °C": {"log10_of_the_rate_per_s": {"ωB97M-V": -24.1, "PBE0-D3(BJ)": -23.5, "r²SCAN-D4": -23.1, "ωB97M(2)": -24.8, "CCSD(T)": -24.6}, "spread_across_methods_in_powers_of_ten": 1.8, "in_ωB97M-V": {"set_by": "the products' parting", "ΔH_kJ_per_mol": 378, "log10_of_the_prefactor_of_exp(−ΔH/RT)_per_s": 17.6}}, "300 °C": {"log10_of_the_rate_per_s": {"ωB97M-V": -16.8, "PBE0-D3(BJ)": -16.3, "r²SCAN-D4": -16.0, "ωB97M(2)": -17.4, "CCSD(T)": -17.3}, "spread_across_methods_in_powers_of_ten": 1.5, "in_ωB97M-V": {"set_by": "the products' parting", "ΔH_kJ_per_mol": 378, "log10_of_the_prefactor_of_exp(−ΔH/RT)_per_s": 17.6}}, "400 °C": {"log10_of_the_rate_per_s": {"ωB97M-V": -11.8, "PBE0-D3(BJ)": -11.3, "r²SCAN-D4": -11.0, "ωB97M(2)": -12.3, "CCSD(T)": -12.1}, "spread_across_methods_in_powers_of_ten": 1.2, "in_ωB97M-V": {"set_by": "the products' parting", "ΔH_kJ_per_mol": 378, "log10_of_the_prefactor_of_exp(−ΔH/RT)_per_s": 17.6}}}, "species": [{"species": "GeCl3(OMe)", "name": "trichloro(methoxy)germane", "formula": "CH3Cl3GeO", "spin": "singlet", "starts_relaxed": {"by the learned potential": 16, "by DFT, until clearly higher": 2}, "in_PBE0-D3(BJ)": {"bonds_to_the_centre": [{"ligand": "Cl", "count": 1, "distances_Å": {"Ge–Cl": 2.105}, "bond_order": 0.92, "relaxed_force_constant_N_per_m": 286, "ligand's_intrinsic_charge_e": -0.26}, {"ligand": "Cl", "count": 2, "distances_Å": {"Ge–Cl": 2.124}, "bond_order": 0.87, "relaxed_force_constant_N_per_m": 262, "ligand's_intrinsic_charge_e": -0.29}, {"ligand": "OMe", "count": 1, "distances_Å": {"Ge–O": 1.738}, "bond_order": 0.81, "relaxed_force_constant_N_per_m": 429, "ligand's_intrinsic_charge_e": -0.37}], "angles_degrees": {"Cl–Ge–Cl": [108, 110], "Cl–Ge–O": [107, 111]}, "centre's_charge_e": {"intrinsic": 1.2, "Bader": 2.12}, "dipole_moment_D": 1.65, "highest_filled_level_eV": -8.97, "orbital_gap_eV": 7.07, "zero_point_energy_kJ_per_mol": 122.4, "entropy_at_298_K_J_per_mol_K": 399, "strongest_harmonic_infrared_bands_[cm⁻¹,km/mol]": [[443, 93], [464, 95], [676, 62], [1094, 200], [3032, 41]], "atoms_Å": "Ge 0.000 0.000 0.000; Cl -1.016 0.434 -1.792; Cl -0.327 1.535 1.431; Cl 2.091 -0.141 -0.346; C -0.118 -2.055 1.787; O -0.626 -1.515 0.575; H 0.954 -2.259 1.714; H -0.303 -1.385 2.631; H -0.645 -2.992 1.957"}}, {"species": "GeCl2(OMe)", "name": "dichloro(methoxo)germanium", "formula": "CH3Cl2GeO", "spin": "doublet", "⟨S²⟩_in_ωB97M-V": 0.754, "starts_relaxed": {"by the learned potential": 24, "by DFT, until clearly higher": 4}, "in_PBE0-D3(BJ)": {"bonds_to_the_centre": [{"ligand": "Cl", "count": 1, "distances_Å": {"Ge–Cl": 2.149}, "bond_order": 0.96, "relaxed_force_constant_N_per_m": 228, "ligand's_intrinsic_charge_e": -0.27}, {"ligand": "Cl", "count": 1, "distances_Å": {"Ge–Cl": 2.172}, "bond_order": 0.91, "relaxed_force_constant_N_per_m": 208, "ligand's_intrinsic_charge_e": -0.3}, {"ligand": "OMe", "count": 1, "distances_Å": {"Ge–O": 1.765}, "bond_order": 0.89, "relaxed_force_constant_N_per_m": 355, "ligand's_intrinsic_charge_e": -0.34}], "angles_degrees": {"Cl–Ge–Cl": [110], "Cl–Ge–O": [104, 108]}, "centre's_charge_e": {"intrinsic": 0.91, "Bader": 1.59}, "centre's_intrinsic_spin_population": 0.57, "dipole_moment_D": 2.33, "highest_filled_level_eV": -7.2, "orbital_gap_eV": 3.01, "zero_point_energy_kJ_per_mol": 116.4, "entropy_at_298_K_J_per_mol_K": 382, "strongest_harmonic_infrared_bands_[cm⁻¹,km/mol]": [[379, 40], [419, 98], [615, 57], [1087, 170], [3031, 53]], "atoms_Å": "Ge 0.000 0.000 0.000; Cl -0.603 -0.341 2.035; Cl 2.165 0.129 -0.113; C -0.209 2.322 -1.512; O -0.676 1.580 -0.400; H -0.575 3.342 -1.387; H 0.882 2.341 -1.560; H -0.606 1.924 -2.450"}}, {"species": "Cl", "name": "chlorine atom", "formula": "Cl", "smiles": "[Cl]", "spin": "doublet", "⟨S²⟩_in_ωB97M-V": 0.752}], "run_times": ["search over shapes, conformers and spins, with the learned potential OrbMol-v2, 2 runs (8 to 9 atoms): 20 to 35 s each on 4 vCPUs (AMD EPYC).", "PBE0-D3(BJ) relaxations and vibrations, in the DFT code, 3 runs (1 to 9 atoms): 5 to 390 s each on 4 vCPUs (AMD EPYC, Intel Xeon).", "single points in four functionals, with PBE0's charges and bond orders, in the DFT code, 3 runs (1 to 9 atoms): 7 to 92 s each on 4 vCPUs (AMD EPYC, Intel Xeon).", "CCSD(T) in a triple-zeta basis, and MP2 in a quadruple-zeta one, in the DFT code (9 atoms): 47 s on 16 vCPUs (AMD EPYC).", "CCSD(T) in a triple-zeta basis, and MP2 in a quadruple-zeta one, in the DFT code (8 atoms): 212 s on 8 vCPUs (AMD EPYC).", "CCSD(T) in a triple-zeta basis, and MP2 in a quadruple-zeta one, in the DFT code (1 atoms): 4 s on 4 vCPUs (AMD EPYC).", "PBE0-D3(BJ) single points of the two unrelaxed fragments, in the DFT code (8 atoms): 7 s on 4 vCPUs (AMD EPYC)."]}